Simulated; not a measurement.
{"formula": "NaPb2RhO6", "space_group": "R3", "property": "optical response and colour of a metal", "method": {"name": "r²SCAN", "program": "dft", "known_error": "In our tests on 21 metals, its reflectance near 633 nm missed the measured one by 4 percentage points in the median, but by 19 to 28 in copper, TiN and AuAl₂, and in an earlier test by 38 in VN."}, "notes": ["The spectrum is that of independent particles, without local fields or spin–orbit coupling. The free electrons' damping isn't calculated, but taken as 0.1 eV. The transitions between bands are smeared by 0.1 eV, and their lifetimes, which would smooth peaks and dips, are left out.", "A reflectance is a flat surface's at normal incidence, and the colour is that of its mirror reflection in daylight. They and ε are means over polarisations. The film is free-standing and has that mean ε, and the sunlight is AM1.5G. The sphere is far smaller than the wavelength, and a value for a range is a mean over photon energy. The dip is the lowest clear local minimum from 390 to 750 nm, and its place is only rough.", "Correlation, which makes the electrons of a narrow d band heavier, is left out, so the real plasma energies are probably lower."], "caution": "Some of these results are doubtful; see the notes after them.", "structure": {"cell": {"a": 5.547, "c": 14.693}, "sites": [["Na", "3a", 0, 0, 0], ["Pb", "3a", 0, 0, 0.214], ["Pb", "3a", 0, 0, 0.7275], ["Rh", "3a", 0, 0, 0.5188], ["O", "9b", 0.0412, 0.3383, 0.1141], ["O", "9b", 0.0594, 0.6699, 0.2704]], "relaxed_in": "r²SCAN", "starting_structure": "a calculated one from the Alexandria database"}, "values": {"unscreened_plasma_energy_of_free_electrons_eV": null, "polarisation_of_plasmon_and_onset": "none, as they are those of the mean ε", "lowest_plasmon_eV": null, "interband_onset_eV": null, "reflectance_percent": {"450 nm": 20, "550 nm": 26, "633 nm": 26, "650 nm": 25}, "permittivity_at_633_nm": {"ε1": 5.9, "ε2": 5.6}, "dip_in_reflectance": {"wavelength_nm": 710, "reflectance_percent": 22}, "interband_ε2": {"0.5 eV": 10, "0.75 eV": 9.2, "1 eV": 8.7, "1.25 eV": 10, "1.5 eV": 6.7, "2 eV": 5.9, "3 eV": 4.0, "5 eV": 3.0}, "colour_CIELAB": {"L*": 57, "a*": 0, "b*": 9, "C*": 9}, "sunlight_absorbed_by_an_opaque_piece_percent": 72, "daylight_through_a_10_nm_film_percent": 57, "width_of_hyperbolic_range_eV": 0.0, "absorption_of_a_small_sphere_in_water_um2_per_um3": {"400 to 700 nm": 15, "700 to 1350 nm": 9.0}, "mean_interband_ε2_from_800_to_2500_nm": 9.2}, "ground_state": {"method": "r²SCAN", "program": "dft", "energy_above_hull_meV_per_atom": 55, "magnetic_order": "none"}, "notes_on_the_results": {"notes": ["In this method it is a semimetal, whose few free carriers depend on how the Fermi level is smeared. Their plasma energy comes out about 1.2 eV (1.2 across c and 1.3 along c), which is too rough to count as a value, and the plasmon gets none either.", "Up to 8 eV, the mean ε₂ of the transitions between bands has 5 peaks, of which the lowest in energy and the most prominent are 10 at 0.6 eV, 11 at 1.3 eV, 6.2 at 2.1 eV and 6.6 at 5.8 eV. It is already over 1 at 0.3 eV, the lowest energy that is looked at, so no onset is given.", "At 633 nm, depending on the polarisation, it reflects 29% across c and 20% along c, a contrast of 9 points.", "Between 0.5 and 5 eV, a small sphere of it in water absorbs with its most prominent peak at 4.72 eV, where its cross-section for each volume is 37 μm² per μm³ and ε is 2.4 + 5.0i for the polarisation that absorbs most. The sphere's plasmon needs ε₁ near −3.5 and a small ε₂.", "From 1.47 eV to 1.61 eV, ε₁ is negative for one polarisation and positive for another. But to count as hyperbolic it has to be larger in size than ε₂ in both, and no such range is 0.05 eV wide. Within that stretch it comes nearest at 1.52 eV, where ε is 2.8 + 5.0i across c and −1.1 + 8.1i along c."]}, "run_times": {"this_property": ["r²SCAN single point with independent-particle optics (10 atoms, 448 k-points, 93 bands, k·p interpolation between the k-points): 2.4 min on 4 vCPUs (Intel Xeon)."]}}